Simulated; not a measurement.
{"formula": "K2AgPbBr6", "space_group": "P2_1/c", "property": "plasma frequency and Fermi velocity", "method": {"name": "r²SCAN+rVV10", "program": "The DFT code and BoltzTraP2 26.3.1", "known_error": "In our tests on 28 metals, its plasma frequencies missed the measured ones by 13% in the median and were mostly too high, most of all in the magnets Fe and FeSn, at 1.7 and 2.6 times the measured."}, "notes": ["BoltzTraP2 interpolated the bands from 100 irreducible k-points. The sums over the Fermi surface are at 300 K, without spin–orbit coupling. The plasma frequency is Drude's, unscreened. All electrons are taken to have one mean free path λ, which isn't calculated. Correlations that make electrons heavier are left out."], "caution": "The crystal's structure or ground state is in some doubt; see the notes after the results.", "values": {"plasma_frequency_eV": 1.8, "rms_fermi_velocity_1e5_m_per_s": 4.25, "resistivity_times_mean_free_path_1e-16_ohm_m2": 66.1, "lowest_plasma_frequency_eV": 1.58, "highest_plasma_frequency_eV": 2.01, "resistivity_times_mean_free_path_along_best_axis_1e-16_ohm_m2": 58.4, "resistivity_times_mean_free_path_along_worst_axis_1e-16_ohm_m2": 78.1}, "structure": {"cell": {"a": 7.414, "b": 7.939, "c": 13.02, "beta": 124.08}, "sites": [["K", "4e", 0.2157, 0.0865, 0.7478], ["Ag", "2a", 0, 0, 0], ["Pb", "2d", 0.5, 0, 0.5], ["Br", "4e", 0.1314, 0.1996, 0.4495], ["Br", "4e", 0.2585, 0.6886, 0.4523], ["Br", "4e", 0.3427, 0.0182, 0.2416]], "relaxed_in": "r²SCAN+rVV10", "starting_structure": "a calculated one from the Alexandria database"}, "ground_state": {"method": "r²SCAN+rVV10", "program": "dft", "energy_above_hull_meV_per_atom": 24, "magnetic_order": "none"}, "notes_on_the_results": {"notes": ["The plasma frequency is 2.01 eV normal to the ab plane, 1.78 along b and 1.58 along a, with a root mean square of 1.80. On their own k-mesh, these sums have 0.22 states per eV and atom at the Fermi level.", "The resistivity times λ is 58.4 × 10⁻¹⁶ Ω m² normal to the ab plane, 64.7 along b and 78.1 along a, with a harmonic mean of 66.1.", "The remaining notes are on the crystal's structure and ground state.", "In our runs, under 1% of the halogen-rich crystals that began from a measured structure were metals without moments. So the real crystal may distort, split its valences or take moments, and have a gap, though HSE06 seldom opened one in such a metal's own structure."]}, "run_times": {"this_property": ["r²SCAN+rVV10 single point with band energies, 3 runs (20 atoms, 72 k-points): from 12 s (bands at 40 k-points) to 34 s (bands at 100 k-points) on 16 vCPUs, summing to 72 s.", "BoltzTraP2, band interpolation and Boltzmann transport, 2 runs (20 atoms, 4 bands): 3 s (40 irreducible k-points) and 3 s (100 irreducible k-points) on 4 vCPUs (Intel Xeon).", "Together these used 20 vCPU-minutes."]}}